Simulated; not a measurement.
{"formula": "BaMg3Al2", "space_group": "C2/m", "property": "relaxed structure and formation energy", "method": {"name": "r²SCAN", "program": "dft", "known_error": "On alloys and other crystals with few anions or none in our tests, it missed measured formation enthalpies by 0.05 eV per atom and volumes by 1.5% on average. Its competing phases and elements may have used any of our builds. Put on one zero, their energies agreed within 0.13 meV per atom in nine of ten, but about one magnetic run in fifty ended in another state."}, "notes": ["A learned potential took the relaxation's first steps, and DFT finished it. No distortion of lower symmetry was looked for, except any that an order of spins or orbitals brings, so the crystal may be unstable against one.", "The hull is built from a list of measured and predicted phases of these elements, in the same method. Most of those were relaxed by a learned potential and then loosely by DFT, which in a few left the potential's cell as it was.", "The states at the Fermi level are averaged over about 0.1 eV.", "A label such as Mg1 counts that element's sites, in the structure's order.", "The formation energy is relative to bcc Ba, hcp Mg and fcc Al.", "Our list of phases has no other structure of this formula, so none was compared."], "values": {"formation_energy_eV_per_atom": -0.129, "energy_above_hull_meV_per_atom": 35, "cohesive_energy_eV_per_atom": 2.52, "band_gap_eV": 0.0, "states_at_fermi_level_per_eV_per_atom": 0.47, "unenhanced_sommerfeld_coefficient_mJ_per_K2_per_mol_of_atoms": 1.1, "density_g_per_cm3": 2.7, "volume_Å3_per_atom": 27.09, "magnetic_order": "none", "dimensions_of_bonding": 3, "is_polar": false, "nearest_neighbours_Å": {"Al–Al": 2.58, "Mg–Al": 2.83, "Ba–Al": 3.59}, "neighbours": {"Ba": "7 Al at 3.59 to 3.80 Å and 8 Mg at 3.82 to 4.03 Å", "Mg1": "3 Al at 2.88 Å, 7 Mg at 3.13 to 3.46 Å and 2 Ba at 3.82 and 3.87 Å [1 more Al at 3.66 Å]", "Mg2": "4 Al (1 at 2.89, 1 at 2.92 and 2 at 3.05 Å), 5 Mg (1 at 2.99, 2 at 3.22 and 2 at 3.30 Å) and 3 Ba (2 at 3.88 and 1 at 4.00 Å)", "Mg3": "3 Al (1 at 2.83 and 2 at 2.85 Å), 6 Mg at 2.99 to 3.46 Å and 3 Ba (2 at 4.00 and 1 at 4.03 Å)", "Al1": "6 Mg at 2.85 to 3.05 Å and 3 Ba (2 at 3.64 and 1 at 3.80 Å) [1 more Mg at 3.66 Å]", "Al2": "1 Al at 2.58 Å, 4 Mg (1 at 2.83, 2 at 2.88 and 1 at 2.89 Å) and 4 Ba (2 at 3.59 and 2 at 3.69 Å)"}, "lowest_mixture_of_other_formulas": [{"formula": "Ba2Mg17", "space_group": "R-3m", "share_of_atoms": 0.559, "formation_energy_eV_per_atom": -0.068, "structure_is_from": "the Materials Project"}, {"formula": "BaAl4", "space_group": "I4/mmm", "share_of_atoms": 0.305, "formation_energy_eV_per_atom": -0.28, "structure_is_from": "the Materials Project"}, {"formula": "Ba21Al40", "space_group": "P31m", "share_of_atoms": 0.136, "formation_energy_eV_per_atom": -0.298, "structure_is_from": "the Materials Project"}], "energy_above_that_mixture_meV_per_atom": 35}, "structure": {"cell": {"a": 17.241, "b": 4.706, "c": 8.783, "beta": 114.16}, "sites": [["Ba", "4i", 0.154, 0, 0.0758], ["Mg", "4i", 0.0342, 0, 0.3584], ["Mg", "4i", 0.3199, 0, 0.5548], ["Mg", "4i", 0.4088, 0, 0.3248], ["Al", "4i", 0.1833, 0, 0.6694], ["Al", "4i", 0.4809, 0, 0.8418]], "relaxed_in": "r²SCAN", "before_relaxation": {"source": "a calculated one from the Alexandria database", "space_group": "C2/m", "cell": {"a": 17.303, "b": 4.703, "c": 8.802, "beta": 114.37}, "sites": [["Ba", "4i", 0.1534, 0, 0.0752], ["Mg", "4i", 0.0358, 0, 0.3601], ["Mg", "4i", 0.3192, 0, 0.5542], ["Mg", "4i", 0.4071, 0, 0.3187], ["Al", "4i", 0.1853, 0, 0.6747], ["Al", "4i", 0.4799, 0, 0.8411]]}}, "notes_on_the_results": {"notes": ["The relaxed crystal is itself among the listed phases, one from Alexandria.", "No lower state came from starting with parallel or opposed spins."]}, "run_times": {"relaxation_and_ground_state": ["The learned potential PET-MAD, first guess at the structure, which DFT may not use (12 atoms): 15 s on 4 vCPUs (Intel Xeon).", "r²SCAN single point, 3 runs (12 atoms): from 12 s (120 k-points, light settings) to 14 s (108 k-points, light settings) on 4 vCPUs (AMD EPYC), summing to 40 s.", "r²SCAN single point, 8 runs: from 7 s (12 atoms, 108 k-points, spin-polarised, light settings) to 15 s (24 atoms, 54 k-points, spin-polarised, light settings) on 16 vCPUs (AMD EPYC), summing to 86 s.", "r²SCAN relaxation, 2 runs (12 atoms, 4 steps): 12 s (135 k-points) and 18 s (288 k-points) on 16 vCPUs (AMD EPYC).", "r²SCAN single point with band energies (12 atoms, 144 k-points, bands at 214 k-points): 13 s on 16 vCPUs (AMD EPYC).", "Together these used 38 vCPU-minutes."]}}